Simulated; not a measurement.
{"formula": "RuAgP", "space_group": "P4/nmm", "property": "relaxed structure and formation energy", "method": {"name": "r²SCAN", "program": "dft", "known_error": "On compounds other than oxides and halides in our tests, it missed measured formation enthalpies by 0.06 eV per atom and volumes by 1.6% on average. Its competing phases and elements may have used any of our builds. Put on one zero, their energies agreed within 0.13 meV per atom in nine of ten, but about one magnetic run in fifty ended in another state."}, "notes": ["A learned potential took the relaxation's first steps, and DFT finished it. No distortion of lower symmetry was looked for, except any that an order of spins or orbitals brings, so the crystal may be unstable against one.", "The hull is built from a list of measured and predicted phases of these elements, in the same method. Most of those were relaxed by a learned potential and then loosely by DFT, which in a few left the potential's cell as it was.", "In our tests the cohesive energies of 22 transition metals missed by 0.4 eV per atom on average, and a compound carries its elements' errors in proportion.", "The states at the Fermi level are averaged over about 0.1 eV.", "The formation energy is relative to hcp Ru, fcc Ag and black P (measured enthalpies usually start from red P or else from white P, which lies higher).", "Our list of phases has no other structure of this formula, so none was compared."], "values": {"formation_energy_eV_per_atom": -0.357, "energy_above_hull_meV_per_atom": 64, "cohesive_energy_eV_per_atom": 4.54, "band_gap_eV": 0.0, "states_at_fermi_level_per_eV_per_atom": 0.17, "unenhanced_sommerfeld_coefficient_mJ_per_K2_per_mol_of_atoms": 0.4, "density_g_per_cm3": 8.48, "volume_Å3_per_atom": 15.67, "magnetic_order": "none", "dimensions_of_bonding": 3, "is_polar": false, "nearest_neighbours_Å": {"Ru–P": 2.33, "Ag–P": 2.46}, "neighbours": {"Ru": "4 P at 2.33 Å, 4 Ru at 2.82 Å and 4 Ag at 3.01 Å [RuP₄ tetrahedron, angles 105 to 118°]", "Ag": "5 P (1 at 2.46 and 4 at 3.01 Å), 4 Ru at 3.01 Å and 4 Ag at 3.15 Å [1 more P at 3.45 Å]", "P": "4 Ru at 2.33 Å and 5 Ag (1 at 2.46 and 4 at 3.01 Å)"}, "lowest_mixture_of_other_formulas": [{"formula": "RuP", "space_group": "Pnma", "share_of_atoms": 0.667, "formation_energy_eV_per_atom": -0.631, "structure_is_from": "the Materials Project"}, {"formula": "Ag", "share_of_atoms": 0.333}], "energy_above_that_mixture_meV_per_atom": 64}, "structure": {"origin_choice": 2, "cell": {"a": 3.989, "c": 5.909}, "sites": [["Ru", "2a", 0.75, 0.25, 0], ["Ag", "2c", 0.25, 0.25, 0.3804], ["P", "2c", 0.25, 0.25, 0.7968]], "relaxed_in": "r²SCAN", "before_relaxation": {"source": "a calculated one from the Alexandria database", "space_group": "P4/nmm", "origin_choice": 2, "cell": {"a": 4.016, "c": 5.937}, "sites": [["Ru", "2a", 0.75, 0.25, 0], ["Ag", "2c", 0.25, 0.25, 0.3782], ["P", "2c", 0.25, 0.25, 0.7948]]}}, "notes_on_the_results": {"notes": ["Through its 4 P, Ru shares edges with 4 Ru and 4 Ag, and corners with 4 Ru (Ru–P–Ru 118°) and 12 Ag. Through its 5 P, Ag shares edges with 4 Ru and 8 Ag, and corners with 12 Ru and 4 Ag (Ag–P–Ag 139°).", "No lower state came from starting with parallel spins.", "Its electrons could fill whole bands, but these overlap the next by at least 1.72 eV."]}, "run_times": {"relaxation_and_ground_state": ["The learned potential PET-MAD, first guess at the structure, which DFT may not use (6 atoms): 12 s on 4 vCPUs (Intel Xeon).", "r²SCAN single point, 5 runs (6 atoms): from 5 s (96 k-points, spin-polarised) to 19 s (384 k-points, light settings) on 4 vCPUs, summing to 54 s.", "r²SCAN relaxation (6 atoms, 392 k-points, 7 steps): 11 s on 4 vCPUs (AMD EPYC).", "r²SCAN relaxation (6 atoms, 972 k-points, 5 steps): 7 s on 16 vCPUs (AMD EPYC).", "r²SCAN single point with band energies (6 atoms, 490 k-points, bands at 233 k-points): 14 s on 4 vCPUs (AMD EPYC).", "Together these used 7.9 vCPU-minutes."]}}